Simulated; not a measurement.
{"subject": "A step of wet etching: the Si–N bond of Si(NH₂)₃–N(SiH₃)₂, attacked in water by HF, with 3 further water molecules", "context": "The cluster is a free molecule that stands for one site of silicon nitride, with no lattice to hold it. The etchant is met in dilute HF. Clusters and etchants are crossed systematically, so this needn't be a workable etch, and one step's rate isn't a film's etch rate.", "cluster_smiles": "N[Si:1](N)(N)[N:2]([SiH3])[SiH3]", "etchant_smiles": "[FH:3]", "numbered_atoms": "1 is the centre, 2 leaves it, and 3 or an atom like it attacks. Protons on N, O, S and halogens are free to move, so the names are of the starting forms.", "total_charge": 0, "method": {"search": "A learned potential (OrbMol-v2), with a correction for the solvent that we fitted to DFT, searched at random for the complexes, intermediates and saddles, with protons passing directly or by way of the other molecules. It kept only paths on which the named etchant breaks the named bond, though a water may bind the centre too, and which leave the cluster's other bonds whole. So an attack by another of the molecules, on another bond or on a capping group may be faster. Most of that search ran on a quicker network that we taught to copy the potential, which then refined the lowest. All structures are closed shells, so no path by way of radicals, or of the solid's own electrons and holes, was searched.", "structures_and_vibrations": "B3LYP-D4 in PySCF, in a C-PCM continuum of water with SMD's radii (but at least 2 Å for metals), then converged the lowest candidates, followed each saddle downhill to both its ends by relaxations in short steps, and gave the vibrations, by differences of its forces. Its basis is def2-SVP on H to F, and def2-TZVP on heavier atoms without the main groups' f functions, with diffuse functions on N, chalcogens and halogens. Every structure, vibration and energy here is from DFT or beyond. ", "energies": "Final energies are single points by PySCF, in the def2-TZVPD basis with density fitting, in SMD's continuum of water at 25 °C, with SMD18's radii for Br and I and at least 2 Å for each metal. Elements past Kr have def2's scalar-relativistic core potentials, and there is no other relativity, no spin–orbit coupling and no counterpoise correction. The second continuum is C-PCM, with 1.2 times the van der Waals radii (1.32 Å for H, and at least 2.4 Å for metals) and no surface tensions. The values in a vacuum are on the same structures. There most ions with two or more negative charges don't bind their last electrons, which only the basis holds in. CCSD(T) is a composite estimate of its basis limit in a vacuum, with ωB97M-V's solvation energy added: Hartree–Fock in quadruple zeta, MP2's correlation extrapolated from triple and quadruple zeta (both by PySCF), and Psi4's DLPNO-CCSD(T) less its local MP2 in triple zeta, with its normal cut-offs, but for a tight one on pairs and looser ones on triples. The bases are jun-cc-pV(n+d)Z for H, B to F and Al to Cl, cc-pwCVnZ for the d block, and aug-cc-pwCVnZ less its highest diffuse shell for the heavier p block, with core potentials from Cu on. The d block's outer cores and the heavier p block's d shells are correlated, and other cores are frozen. On 14 small reactions of ours, the local approximation was 0.014 eV (0.6% of their mean size) from canonical CCSD(T) on average, and at most 0.04 eV (3%), and bound every complex a little too weakly.", "charges_and_bond_orders": "Charges, Wiberg's bond orders (both in intrinsic atomic orbitals) and frontier levels are ωB97M-V's in SMD. Atoms are numbered by their lines in that point's own structure, and angles are in degrees.", "free_energies": "A free energy adds to each method's energy the zero-point and thermal terms of a rigid rotor and harmonic oscillator, with Grimme's free-rotor entropy for soft modes, at 1 mol/L. Each state is the lowest arrangement that was found for it, with no symmetry number or entropy of conformers, so values are for one bond. Changes of conformer and of hydrogen bonds, the moves of protons away from an intermediate's centre or within the reactants' and products' complexes, and a metal's uptake of water are all taken to be fast.", "barriers_and_rates": "The barrier is the largest rise in free energy along the path, from the separate reactants, their complex, or any intermediate that is reached before that rise's top. B3LYP-D4, with estimated thermal terms, judges which minima off the path are so reached. But where such a minimum seemed deep enough to raise the barrier, and its way in lay within about 30 kJ/mol of that top, ωB97M-V at 25 °C settles it for all methods. Every method's barrier is along the path that is lowest by ωB97M-V, which needn't be its own lowest. Rates are Eyring's, with no tunnelling or recrossing. The continuum is that of pure water at 25 °C at every temperature, which is a rough stand-in for a hot or concentrated bath, and its own entropy is counted in the energy. Bringing molecules together costs a gas's entropy here, so a barrier from the separate reactants probably grows too fast with temperature, by roughly 15 kJ/mol in 100 K, and these rates give no reliable activation energy."}, "known_errors": "These calculations missed their check against measurements, in every method. On 31 measured rates of molecules in water, ωB97M-V's barriers are 13 kJ/mol (17%) off on average, which is over a hundredfold in rate. It orders 49 of 53 clearly different pairs of molecules' rates rightly, but its differences are about as far off as the measured ones are large. Against 19 etch rates of Si, Ge and their compounds, each taken as one site's barrier, it's 27 kJ/mol (30%) off, and orders only 16 of 21 clear pairs rightly, so it doesn't predict selectivities. Its 22 activation energies are 30 kJ/mol (51%) too low on average. No molecule tested an oxidation, fluoride's attack on Si, or any bond of Si or Ge but Si–O, and nothing tested HfO₂, ZrO₂, a low-k film or any III–V compound but AlN. For Si–N bonds, ωB97M-V's barriers are 38 kJ/mol (40%) too low on average against six etch rates of silicon nitride, and they wrongly make it faster than silica in dilute HF. In our own tests, three new searches in place of the one, with an earlier and less thorough way of following them up, moved 102 barriers by 4 kJ/mol (6%) on average, 13 of them by over 10, and by at most 26. Converging and vibrating the structures again in a triple-zeta basis on every atom moved 21 smaller cases' barriers by 1.2 kJ/mol (1.4%) on average, and by at most 4. The forces leave out the grid's response. Adding it, on a finer grid, moved 34 structures' free energies by 0.3 kJ/mol on average (0.4% of a typical barrier), and by at most 3.", "separate_reactants": {"about": "The zero of every level is the cluster alone at 1 mol/L, and the etchant together with its waters at 1 mol/L, each in the continuum.", "cluster": {"centre": "Si2", "centre's_charge": 1.73, "centre's_neighbours": [{"atoms": "Si2–N5", "group": "N(Si)(Si), which leaves", "length_ang": 1.753, "bond_order": 0.69, "charge": -1.33, "hydrogen_bonds_accepted": 0}, {"atoms": "Si2–N1", "group": "NH₂", "length_ang": 1.714, "bond_order": 0.82, "charge": -1.05, "hydrogen_bonds_accepted": 0, "angle_from_the_leaving_atom": 118}, {"atoms": "Si2–N3", "group": "NH₂", "length_ang": 1.719, "bond_order": 0.8, "charge": -1.04, "hydrogen_bonds_accepted": 0, "angle_from_the_leaving_atom": 104}, {"atoms": "Si2–N4", "group": "NH₂", "length_ang": 1.718, "bond_order": 0.8, "charge": -1.04, "hydrogen_bonds_accepted": 0, "angle_from_the_leaving_atom": 104}], "highest_filled_eV": -9.353, "lowest_empty_eV": 0.843}, "etchant_with_its_waters": {"molecules": "HF + 3 H₂O", "highest_filled_eV": -11.694}}, "mechanism": "associative: the centre takes a new group, and the bond breaks afterwards", "lowest_path_found": [{"point": "the reactants' complex", "molecules": "Si₃H₁₃N₄⁺ + F⁻ + 3 H₂O", "free_energy_at_25_C_kJ_per_mol": {"ωB97M-V": 8.0, "PBE0-D3(BJ)": -0.5, "r²SCAN-D4": -0.8, "LC-ωPBE-D3(BJ)": 2.3, "CCSD(T)": 12.9, "ωB97M-V in C-PCM": 17.5}, "energy_without_thermal_terms_by_ωB97M-V_kJ_per_mol": -53.7, "centre": "Si2", "centre's_charge": 1.76, "centre's_neighbours": [{"atoms": "Si2–N5", "group": "N(Si)(Si), which leaves", "length_ang": 1.719, "bond_order": 0.78, "charge": -1.33, "hydrogen_bonds_accepted": 0}, {"atoms": "Si2–N1", "group": "NH₂", "length_ang": 1.706, "bond_order": 0.83, "charge": -1.01, "hydrogen_bonds_accepted": 1, "angle_from_the_leaving_atom": 115}, {"atoms": "Si2–N3", "group": "NH₃", "length_ang": 1.839, "bond_order": 0.55, "charge": -0.81, "hydrogen_bonds_accepted": 0, "angle_from_the_leaving_atom": 106}, {"atoms": "Si2–N4", "group": "NH₂", "length_ang": 1.678, "bond_order": 0.91, "charge": -1.04, "hydrogen_bonds_accepted": 0, "angle_from_the_leaving_atom": 112}]}, {"point": "saddle 1", "what": "Between the two ends of its descents, Si2–F8 forms.", "unstable_mode_per_cm": "112i", "that_mode_mostly_changes": ["Si2–F8"], "free_energy_at_25_C_kJ_per_mol": {"ωB97M-V": 11.2, "PBE0-D3(BJ)": 17.2, "r²SCAN-D4": 10.9, "LC-ωPBE-D3(BJ)": 12.2, "CCSD(T)": 19.2, "ωB97M-V in C-PCM": 23.4}, "energy_without_thermal_terms_by_ωB97M-V_kJ_per_mol": -52.7, "centre": "Si2", "centre's_charge": 1.74, "centre's_neighbours": [{"atoms": "Si2–N5", "group": "N(Si)(Si), which leaves", "length_ang": 1.729, "bond_order": 0.75, "charge": -1.32, "hydrogen_bonds_accepted": 0}, {"atoms": "Si2–N1", "group": "NH₂", "length_ang": 1.696, "bond_order": 0.88, "charge": -1.03, "hydrogen_bonds_accepted": 0, "angle_from_the_leaving_atom": 123}, {"atoms": "Si2–N3", "group": "NH₃", "length_ang": 1.854, "bond_order": 0.54, "charge": -0.78, "hydrogen_bonds_accepted": 0, "angle_from_the_leaving_atom": 114}, {"atoms": "Si2–N4", "group": "NH₂", "length_ang": 1.737, "bond_order": 0.77, "charge": -1.04, "hydrogen_bonds_accepted": 0, "angle_from_the_leaving_atom": 101}, {"atoms": "Si2–F8", "group": "F", "length_ang": 2.288, "bond_order": 0.16, "charge": -0.65, "hydrogen_bonds_accepted": 2, "angle_from_the_leaving_atom": 80}]}, {"point": "intermediate 1", "what": "an adduct", "molecules": "Si₃H₁₃N₄F + 3 H₂O", "free_energy_at_25_C_kJ_per_mol": {"ωB97M-V": -35.3, "PBE0-D3(BJ)": -37.3, "r²SCAN-D4": -41.3, "LC-ωPBE-D3(BJ)": -36.9, "CCSD(T)": -33.5, "ωB97M-V in C-PCM": -29.7}, "energy_without_thermal_terms_by_ωB97M-V_kJ_per_mol": -107.8, "centre": "Si2", "centre's_charge": 1.76, "centre's_neighbours": [{"atoms": "Si2–N5", "group": "N(Si)(Si), which leaves", "length_ang": 1.773, "bond_order": 0.65, "charge": -1.34, "hydrogen_bonds_accepted": 0}, {"atoms": "Si2–N1", "group": "NH₂", "length_ang": 1.745, "bond_order": 0.77, "charge": -0.99, "hydrogen_bonds_accepted": 1, "angle_from_the_leaving_atom": 116}, {"atoms": "Si2–N3", "group": "NH₂", "length_ang": 1.742, "bond_order": 0.77, "charge": -0.99, "hydrogen_bonds_accepted": 1, "angle_from_the_leaving_atom": 117}, {"atoms": "Si2–N4", "group": "NH₃", "length_ang": 2.028, "bond_order": 0.4, "charge": -0.77, "hydrogen_bonds_accepted": 0, "angle_from_the_leaving_atom": 91}, {"atoms": "Si2–F8", "group": "F", "length_ang": 1.717, "bond_order": 0.48, "charge": -0.66, "hydrogen_bonds_accepted": 0, "angle_from_the_leaving_atom": 96}]}, {"point": "saddle 2", "what": "Between the two ends of its descents, H17 moves from O11 to N4 and H27 moves from O9 to O11.", "unstable_mode_per_cm": "797i", "that_mode_mostly_changes": ["O11–H27", "O9–H27"], "free_energy_at_25_C_kJ_per_mol": {"ωB97M-V": 6.1, "PBE0-D3(BJ)": 0.4, "r²SCAN-D4": -10.1, "LC-ωPBE-D3(BJ)": 0.6, "CCSD(T)": 13.4, "ωB97M-V in C-PCM": 16.6}, "energy_without_thermal_terms_by_ωB97M-V_kJ_per_mol": -56.6, "centre": "Si2", "centre's_charge": 1.77, "centre's_neighbours": [{"atoms": "Si2–N5", "group": "N(Si)(Si), which leaves", "length_ang": 1.75, "bond_order": 0.72, "charge": -1.33, "hydrogen_bonds_accepted": 0}, {"atoms": "Si2–N1", "group": "NH₂", "length_ang": 1.703, "bond_order": 0.88, "charge": -1.02, "hydrogen_bonds_accepted": 0, "angle_from_the_leaving_atom": 127}, {"atoms": "Si2–N3", "group": "NH₃", "length_ang": 1.981, "bond_order": 0.45, "charge": -0.78, "hydrogen_bonds_accepted": 0, "angle_from_the_leaving_atom": 94}, {"atoms": "Si2–N4", "group": "NH₃", "length_ang": 1.857, "bond_order": 0.55, "charge": -0.81, "hydrogen_bonds_accepted": 0, "angle_from_the_leaving_atom": 111}, {"atoms": "Si2–F8", "group": "F", "length_ang": 1.718, "bond_order": 0.47, "charge": -0.63, "hydrogen_bonds_accepted": 0, "angle_from_the_leaving_atom": 92}], "other_changing_bonds": [{"atoms": "N4–H17", "length_ang": 1.079, "bond_order": 0.7}, {"atoms": "O9–H27", "length_ang": 1.175, "bond_order": 0.47}, {"atoms": "O11–H17", "length_ang": 1.634, "bond_order": 0.16}, {"atoms": "O11–H27", "length_ang": 1.255, "bond_order": 0.4}]}, {"point": "intermediate 2", "what": "an adduct", "molecules": "Si₃H₁₄N₄F⁺ + OH⁻ + 2 H₂O", "free_energy_at_25_C_kJ_per_mol": {"ωB97M-V": 0.6, "PBE0-D3(BJ)": -4.0, "r²SCAN-D4": -12.2, "LC-ωPBE-D3(BJ)": -5.2, "CCSD(T)": 4.8, "ωB97M-V in C-PCM": 11.8}, "energy_without_thermal_terms_by_ωB97M-V_kJ_per_mol": -62.1, "centre": "Si2", "centre's_charge": 1.78, "centre's_neighbours": [{"atoms": "Si2–N5", "group": "N(Si)(Si), which leaves", "length_ang": 1.75, "bond_order": 0.68, "charge": -1.34, "hydrogen_bonds_accepted": 0}, {"atoms": "Si2–N1", "group": "NH₂", "length_ang": 1.7, "bond_order": 0.87, "charge": -1.02, "hydrogen_bonds_accepted": 0, "angle_from_the_leaving_atom": 120}, {"atoms": "Si2–N3", "group": "NH₃", "length_ang": 1.942, "bond_order": 0.47, "charge": -0.77, "hydrogen_bonds_accepted": 0, "angle_from_the_leaving_atom": 95}, {"atoms": "Si2–N4", "group": "NH₃", "length_ang": 1.943, "bond_order": 0.47, "charge": -0.77, "hydrogen_bonds_accepted": 0, "angle_from_the_leaving_atom": 95}, {"atoms": "Si2–F8", "group": "F", "length_ang": 1.651, "bond_order": 0.57, "charge": -0.59, "hydrogen_bonds_accepted": 0, "angle_from_the_leaving_atom": 110}]}, {"point": "saddle 3", "what": "Between the two ends of its descents, Si2–O11 forms.", "unstable_mode_per_cm": "130i", "that_mode_mostly_changes": ["Si2–O11"], "free_energy_at_25_C_kJ_per_mol": {"ωB97M-V": 23.9, "PBE0-D3(BJ)": 22.8, "r²SCAN-D4": 10.9, "LC-ωPBE-D3(BJ)": 21.0, "CCSD(T)": 32.4, "ωB97M-V in C-PCM": 32.0}, "energy_without_thermal_terms_by_ωB97M-V_kJ_per_mol": -47.3, "centre": "Si2", "centre's_charge": 1.77, "centre's_neighbours": [{"atoms": "Si2–N5", "group": "N(Si)(Si), which leaves", "length_ang": 1.766, "bond_order": 0.66, "charge": -1.34, "hydrogen_bonds_accepted": 0}, {"atoms": "Si2–N1", "group": "NH₂", "length_ang": 1.726, "bond_order": 0.81, "charge": -1.01, "hydrogen_bonds_accepted": 0, "angle_from_the_leaving_atom": 107}, {"atoms": "Si2–N3", "group": "NH₃", "length_ang": 1.935, "bond_order": 0.48, "charge": -0.76, "hydrogen_bonds_accepted": 0, "angle_from_the_leaving_atom": 96}, {"atoms": "Si2–N4", "group": "NH₃", "length_ang": 1.936, "bond_order": 0.48, "charge": -0.76, "hydrogen_bonds_accepted": 0, "angle_from_the_leaving_atom": 96}, {"atoms": "Si2–F8", "group": "F", "length_ang": 1.668, "bond_order": 0.55, "charge": -0.6, "hydrogen_bonds_accepted": 0, "angle_from_the_leaving_atom": 100}, {"atoms": "Si2–O11", "group": "OH", "length_ang": 2.788, "bond_order": 0.11, "charge": -0.94, "hydrogen_bonds_accepted": 2, "angle_from_the_leaving_atom": 171}]}, {"point": "intermediate 3", "what": "an adduct", "molecules": "Si₃H₁₅N₄OF + 2 H₂O", "free_energy_at_25_C_kJ_per_mol": {"ωB97M-V": -50.8, "PBE0-D3(BJ)": -46.1, "r²SCAN-D4": -57.8, "LC-ωPBE-D3(BJ)": -52.1, "CCSD(T)": -47.4, "ωB97M-V in C-PCM": -43.6}, "energy_without_thermal_terms_by_ωB97M-V_kJ_per_mol": -132.7, "centre": "Si2", "centre's_charge": 1.75, "centre's_neighbours": [{"atoms": "Si2–N5", "group": "N(Si)(Si), which leaves", "length_ang": 1.851, "bond_order": 0.58, "charge": -1.31, "hydrogen_bonds_accepted": 0}, {"atoms": "Si2–N1", "group": "NH₂", "length_ang": 1.831, "bond_order": 0.64, "charge": -0.97, "hydrogen_bonds_accepted": 1, "angle_from_the_leaving_atom": 177}, {"atoms": "Si2–N3", "group": "NH₃", "length_ang": 2.002, "bond_order": 0.42, "charge": -0.75, "hydrogen_bonds_accepted": 0, "angle_from_the_leaving_atom": 88}, {"atoms": "Si2–N4", "group": "NH₃", "length_ang": 1.971, "bond_order": 0.44, "charge": -0.74, "hydrogen_bonds_accepted": 0, "angle_from_the_leaving_atom": 88}, {"atoms": "Si2–F8", "group": "F", "length_ang": 1.73, "bond_order": 0.47, "charge": -0.63, "hydrogen_bonds_accepted": 0, "angle_from_the_leaving_atom": 89}, {"atoms": "Si2–O11", "group": "OH", "length_ang": 1.754, "bond_order": 0.56, "charge": -0.88, "hydrogen_bonds_accepted": 1, "angle_from_the_leaving_atom": 91}]}, {"point": "saddle 4", "what": "Between the two ends of its descents, H25 moves from O9 to N5 and H29 moves from N3 to O9.", "unstable_mode_per_cm": "1000i", "that_mode_mostly_changes": ["O9–H29", "N3–H29"], "free_energy_at_25_C_kJ_per_mol": {"ωB97M-V": 19.5, "PBE0-D3(BJ)": 18.0, "r²SCAN-D4": 4.4, "LC-ωPBE-D3(BJ)": 13.5, "CCSD(T)": 28.6, "ωB97M-V in C-PCM": 30.9}, "energy_without_thermal_terms_by_ωB97M-V_kJ_per_mol": -50.4, "centre": "Si2", "centre's_charge": 1.75, "centre's_neighbours": [{"atoms": "Si2–N5", "group": "NH(Si)(Si), which leaves", "length_ang": 2.072, "bond_order": 0.38, "charge": -1.1, "hydrogen_bonds_accepted": 0}, {"atoms": "Si2–N1", "group": "NH₂", "length_ang": 1.803, "bond_order": 0.66, "charge": -0.99, "hydrogen_bonds_accepted": 1, "angle_from_the_leaving_atom": 94}, {"atoms": "Si2–N3", "group": "NH₃", "length_ang": 1.879, "bond_order": 0.56, "charge": -0.86, "hydrogen_bonds_accepted": 0, "angle_from_the_leaving_atom": 88}, {"atoms": "Si2–N4", "group": "NH₃", "length_ang": 1.969, "bond_order": 0.45, "charge": -0.75, "hydrogen_bonds_accepted": 0, "angle_from_the_leaving_atom": 171}, {"atoms": "Si2–F8", "group": "F", "length_ang": 1.735, "bond_order": 0.47, "charge": -0.63, "hydrogen_bonds_accepted": 0, "angle_from_the_leaving_atom": 86}, {"atoms": "Si2–O11", "group": "OH", "length_ang": 1.734, "bond_order": 0.61, "charge": -0.92, "hydrogen_bonds_accepted": 0, "angle_from_the_leaving_atom": 90}], "other_changing_bonds": [{"atoms": "N3–H29", "length_ang": 1.257, "bond_order": 0.48}, {"atoms": "O9–H25", "length_ang": 1.803, "bond_order": 0.09}, {"atoms": "O9–H29", "length_ang": 1.26, "bond_order": 0.4}]}, {"point": "intermediate 4", "what": "an adduct", "molecules": "Si₃H₁₅N₄OF + 2 H₂O", "free_energy_at_25_C_kJ_per_mol": {"ωB97M-V": 8.3, "PBE0-D3(BJ)": 16.7, "r²SCAN-D4": 4.1, "LC-ωPBE-D3(BJ)": 9.6, "CCSD(T)": 15.7, "ωB97M-V in C-PCM": 17.3}, "energy_without_thermal_terms_by_ωB97M-V_kJ_per_mol": -73.0, "centre": "Si2", "centre's_charge": 1.75, "centre's_neighbours": [{"atoms": "Si2–N5", "group": "NH(Si)(Si), which leaves", "length_ang": 2.103, "bond_order": 0.35, "charge": -1.08, "hydrogen_bonds_accepted": 0}, {"atoms": "Si2–N1", "group": "NH₂", "length_ang": 1.821, "bond_order": 0.65, "charge": -0.98, "hydrogen_bonds_accepted": 1, "angle_from_the_leaving_atom": 90}, {"atoms": "Si2–N3", "group": "NH₂", "length_ang": 1.803, "bond_order": 0.66, "charge": -1.0, "hydrogen_bonds_accepted": 1, "angle_from_the_leaving_atom": 92}, {"atoms": "Si2–N4", "group": "NH₃", "length_ang": 1.988, "bond_order": 0.43, "charge": -0.75, "hydrogen_bonds_accepted": 0, "angle_from_the_leaving_atom": 172}, {"atoms": "Si2–F8", "group": "F", "length_ang": 1.746, "bond_order": 0.46, "charge": -0.64, "hydrogen_bonds_accepted": 0, "angle_from_the_leaving_atom": 85}, {"atoms": "Si2–O11", "group": "OH", "length_ang": 1.75, "bond_order": 0.59, "charge": -0.92, "hydrogen_bonds_accepted": 0, "angle_from_the_leaving_atom": 87}]}, {"point": "saddle 5", "what": "Between the two ends of its descents, Si2–N5 breaks.", "unstable_mode_per_cm": "55i", "that_mode_mostly_changes": ["Si2–N5"], "free_energy_at_25_C_kJ_per_mol": {"ωB97M-V": 7.0, "PBE0-D3(BJ)": 13.8, "r²SCAN-D4": 2.2, "LC-ωPBE-D3(BJ)": 8.1, "CCSD(T)": 14.8, "ωB97M-V in C-PCM": 14.8}, "energy_without_thermal_terms_by_ωB97M-V_kJ_per_mol": -69.1, "note": "By ωB97M-V, with the thermal terms, it lies under a neighbouring minimum, and so is no barrier from that side.", "centre": "Si2", "centre's_charge": 1.76, "centre's_neighbours": [{"atoms": "Si2–N5", "group": "NH(Si)(Si), which leaves", "length_ang": 2.275, "bond_order": 0.27, "charge": -1.11, "hydrogen_bonds_accepted": 0}, {"atoms": "Si2–N1", "group": "NH₂", "length_ang": 1.803, "bond_order": 0.65, "charge": -1.0, "hydrogen_bonds_accepted": 1, "angle_from_the_leaving_atom": 91}, {"atoms": "Si2–N3", "group": "NH₂", "length_ang": 1.808, "bond_order": 0.67, "charge": -0.98, "hydrogen_bonds_accepted": 1, "angle_from_the_leaving_atom": 89}, {"atoms": "Si2–N4", "group": "NH₃", "length_ang": 1.953, "bond_order": 0.45, "charge": -0.75, "hydrogen_bonds_accepted": 0, "angle_from_the_leaving_atom": 173}, {"atoms": "Si2–F8", "group": "F", "length_ang": 1.736, "bond_order": 0.47, "charge": -0.64, "hydrogen_bonds_accepted": 0, "angle_from_the_leaving_atom": 85}, {"atoms": "Si2–O11", "group": "OH", "length_ang": 1.736, "bond_order": 0.61, "charge": -0.92, "hydrogen_bonds_accepted": 0, "angle_from_the_leaving_atom": 85}]}, {"point": "the products' complex", "molecules": "SiH₈N₃OF + Si₂H₇N + 2 H₂O", "free_energy_at_25_C_kJ_per_mol": {"ωB97M-V": -71.6, "PBE0-D3(BJ)": -72.1, "r²SCAN-D4": -79.9, "LC-ωPBE-D3(BJ)": -70.6, "CCSD(T)": -70.6, "ωB97M-V in C-PCM": -63.4}, "energy_without_thermal_terms_by_ωB97M-V_kJ_per_mol": -141.8, "centre": "Si2", "centre's_charge": 1.82, "centre's_neighbours": [{"atoms": "Si2–N5", "group": "NH(Si)(Si), which leaves", "length_ang": 4.309, "bond_order": 0, "charge": -1.19, "hydrogen_bonds_accepted": 1}, {"atoms": "Si2–N1", "group": "NH₂", "length_ang": 1.746, "bond_order": 0.75, "charge": -1.01, "hydrogen_bonds_accepted": 1}, {"atoms": "Si2–N3", "group": "NH₃", "length_ang": 1.988, "bond_order": 0.41, "charge": -0.77, "hydrogen_bonds_accepted": 0}, {"atoms": "Si2–N4", "group": "NH₂", "length_ang": 1.751, "bond_order": 0.74, "charge": -1.01, "hydrogen_bonds_accepted": 1}, {"atoms": "Si2–F8", "group": "F", "length_ang": 1.715, "bond_order": 0.49, "charge": -0.66, "hydrogen_bonds_accepted": 0}, {"atoms": "Si2–O11", "group": "OH", "length_ang": 1.684, "bond_order": 0.69, "charge": -0.93, "hydrogen_bonds_accepted": 0}]}], "another_path": {"mechanism": "associative: the centre takes a new group, and the bond breaks afterwards", "points": ["the reactants' complex", "saddle 1", "intermediate 1", "saddle 2", "intermediate 2", "saddle 3", "intermediate 3", {"point": "saddle 6", "what": "Between the two ends of its descents, Si2–N5 breaks.", "unstable_mode_per_cm": "97i", "that_mode_mostly_changes": ["Si2–N5"], "free_energy_at_25_C_kJ_per_mol": {"ωB97M-V": 26.0, "PBE0-D3(BJ)": 23.5, "r²SCAN-D4": 12.2, "LC-ωPBE-D3(BJ)": 28.8, "CCSD(T)": 27.6, "ωB97M-V in C-PCM": 35.1}, "energy_without_thermal_terms_by_ωB97M-V_kJ_per_mol": -48.3, "centre": "Si2", "centre's_charge": 1.85, "centre's_neighbours": [{"atoms": "Si2–N5", "group": "N(Si)(Si), which leaves", "length_ang": 2.926, "bond_order": 0.07, "charge": -1.41, "hydrogen_bonds_accepted": 2}, {"atoms": "Si2–N1", "group": "NH₂", "length_ang": 1.724, "bond_order": 0.79, "charge": -1.01, "hydrogen_bonds_accepted": 1, "angle_from_the_leaving_atom": 178}, {"atoms": "Si2–N3", "group": "NH₃", "length_ang": 1.892, "bond_order": 0.51, "charge": -0.77, "hydrogen_bonds_accepted": 0, "angle_from_the_leaving_atom": 68}, {"atoms": "Si2–N4", "group": "NH₃", "length_ang": 1.895, "bond_order": 0.51, "charge": -0.76, "hydrogen_bonds_accepted": 0, "angle_from_the_leaving_atom": 69}, {"atoms": "Si2–F8", "group": "F", "length_ang": 1.688, "bond_order": 0.52, "charge": -0.63, "hydrogen_bonds_accepted": 0, "angle_from_the_leaving_atom": 82}, {"atoms": "Si2–O11", "group": "OH", "length_ang": 1.706, "bond_order": 0.64, "charge": -0.9, "hydrogen_bonds_accepted": 1, "angle_from_the_leaving_atom": 85}]}, "the products' complex"]}, "other_minima": [{"point": "intermediate 5", "what": "an adduct", "molecules": "Si₃H₁₅N₄O⁺ + F⁻ + 2 H₂O", "free_energy_at_25_C_kJ_per_mol": {"ωB97M-V": -55.0, "PBE0-D3(BJ)": -55.8, "r²SCAN-D4": -61.8, "LC-ωPBE-D3(BJ)": -61.8, "CCSD(T)": -50.1, "ωB97M-V in C-PCM": -46.2}, "energy_without_thermal_terms_by_ωB97M-V_kJ_per_mol": -128.3, "centre": "Si2", "centre's_charge": 1.73, "centre's_neighbours": [{"atoms": "Si2–N5", "group": "N(Si)(Si), which leaves", "length_ang": 1.765, "bond_order": 0.65, "charge": -1.35, "hydrogen_bonds_accepted": 0}, {"atoms": "Si2–N1", "group": "NH₂", "length_ang": 1.711, "bond_order": 0.84, "charge": -1.02, "hydrogen_bonds_accepted": 0, "angle_from_the_leaving_atom": 118}, {"atoms": "Si2–N3", "group": "NH₃", "length_ang": 1.967, "bond_order": 0.45, "charge": -0.76, "hydrogen_bonds_accepted": 0, "angle_from_the_leaving_atom": 93}, {"atoms": "Si2–N4", "group": "NH₃", "length_ang": 2.0, "bond_order": 0.41, "charge": -0.75, "hydrogen_bonds_accepted": 0, "angle_from_the_leaving_atom": 91}, {"atoms": "Si2–O11", "group": "OH", "length_ang": 1.649, "bond_order": 0.77, "charge": -0.94, "hydrogen_bonds_accepted": 0, "angle_from_the_leaving_atom": 113}]}], "net_reaction": {"about": "That bond's reaction with the neutral reagent, between separate molecules in the continuum with no explicit water, each at 1 mol/L but for water, which is pure. Against eight measured equilibria, ωB97M-V's net reactions are 28 kJ/mol (109%) too favourable for the four in which HF replaces a borate's OH, and 6 (47%) off on average for the rest. Against the NBS tables (Wagman et al., J. Phys. Chem. Ref. Data 11, Suppl. 2, 1982), ωB97M-V in SMD hydrates a lone HF 14 kJ/mol (43%) too weakly, and a water 4 kJ/mol (16%) too strongly, which by itself makes the side with HF too high.", "smiles": "F + N[Si](N)(N)N([SiH3])[SiH3] >> N[Si](N)(N)F + [SiH3]N[SiH3]", "free_energy_at_25_C_kJ_per_mol": {"ωB97M-V": -86.0, "PBE0-D3(BJ)": -80.4, "r²SCAN-D4": -90.2, "LC-ωPBE-D3(BJ)": -79.3, "CCSD(T)": -84.6, "ωB97M-V in C-PCM": -86.5}, "energy_without_thermal_terms_by_ωB97M-V_kJ_per_mol": -65.7}, "other_saddles_or_held_points": {"about": "These are the structures' own B3LYP-D4 energies, with no thermal terms, above the reactants' complex. None is on the paths above.", "list": [{"between": ["intermediate 5", "intermediate 3"], "is_a_saddle": true, "energy_kJ_per_mol": 5.2, "changing_bonds_ang": ["Si–F 2.37"]}, {"between": ["intermediate 2", "a side reaction's product"], "is_a_saddle": true, "energy_kJ_per_mol": 29.1, "changing_bonds_ang": ["N–Si 2.95", "Si–O 2.45", "O–H 1.53", "O–H 1.03"]}, {"between": ["the products' complex", "an adduct"], "is_a_saddle": true, "energy_kJ_per_mol": 32.8, "changing_bonds_ang": ["Si–N 2.53"]}, {"between": ["intermediate 3", "a side reaction's product"], "is_a_saddle": true, "energy_kJ_per_mol": 32.8, "changing_bonds_ang": ["N–Si 2.67", "N–H 1.20", "O–H 1.34"]}, {"between": ["intermediate 4", "an adduct"], "is_a_saddle": true, "energy_kJ_per_mol": 33.5, "changing_bonds_ang": ["N–H 1.28", "O–H 1.24"]}]}, "starts_in_the_search": 9475, "series": ["Si–N(SiH₃)₂, with NH₂ or OH on the centre, in which what changes is the number of OH groups on the centre", "Si–N(SiH₃)₂, with NH₂ or F on the centre, in which what changes is the number of F groups on the centre", "Si(NH₂)₃ bound to N, in which what changes is the group that leaves", "Si(NH₂)₃ bound to SiH₃ through a bridge, in which what changes is the bridge", "Si(NH₂)₃–N(SiH₃)₂ with each etchant"], "structures_ang": {"the separate cluster": ["N 1.807 -1.118 0.863", "Si 0.476 -0.040 0.820", "N 1.180 1.517 1.002", "N -0.638 -0.689 1.956", "N -0.447 0.081 -0.665", "Si -1.771 -1.019 -0.920", "Si 0.114 1.170 -1.901", "H 1.645 -2.122 0.871", "H 2.655 -0.896 0.346", "H 0.599 2.352 0.958", "H 1.931 1.647 1.678", "H -1.552 -0.261 2.090", "H -0.289 -1.055 2.839", "H -2.937 -0.713 -0.053", "H -2.219 -0.906 -2.331", "H -1.373 -2.428 -0.673", "H -0.627 0.890 -3.157", "H -0.118 2.595 -1.552", "H 1.563 0.993 -2.170"], "the reactants' complex": ["N 1.778 0.451 0.564", "Si 0.399 -0.518 0.296", "N -0.903 0.468 1.140", "N 0.054 -0.657 -1.341", "N 0.408 -2.045 1.084", "Si 1.831 -2.533 1.985", "Si -0.934 -3.166 0.994", "F -1.338 2.806 0.079", "O 0.128 1.859 -3.192", "O 1.129 2.998 -0.814", "O -2.465 2.199 -2.176", "H 2.646 0.202 0.091", "H 1.978 0.820 1.494", "H -0.690 0.625 2.133", "H -1.815 -0.005 1.121", "H -0.297 -1.509 -1.768", "H 0.055 0.138 -1.985", "H 2.069 -1.644 3.147", "H 3.041 -2.537 1.129", "H 1.569 -3.912 2.468", "H -2.073 -2.447 0.374", "H -0.596 -4.353 0.171", "H -1.315 -3.626 2.351", "H -1.067 1.437 0.700", "H -0.823 1.984 -2.971", "H 0.589 2.290 -2.438", "H 0.198 3.037 -0.470", "H 1.482 2.193 -0.377", "H -2.086 2.474 -1.293", "H -2.953 2.971 -2.497"], "saddle 1": ["N 0.811 -2.415 -0.126", "Si -0.312 -1.183 -0.435", "N 0.086 -0.256 -1.992", "N -1.749 -1.946 -1.045", "N -0.972 -0.185 0.813", "Si -0.038 0.275 2.212", "Si -2.625 0.350 0.679", "F 1.539 0.064 0.070", "O 1.637 2.618 -0.425", "O -0.596 2.515 -1.978", "O 3.796 -0.739 1.129", "H 0.508 -3.385 -0.129", "H 1.726 -2.276 0.288", "H -0.297 -0.706 -2.830", "H 1.101 -0.179 -2.112", "H -2.283 -2.536 -0.408", "H -1.728 -2.387 -1.963", "H -0.999 0.350 3.350", "H 0.968 -0.744 2.580", "H 0.589 1.616 2.127", "H -2.805 1.451 1.663", "H -2.924 0.897 -0.665", "H -3.623 -0.701 1.004", "H 1.622 1.648 -0.194", "H 1.548 3.076 0.424", "H 0.166 2.688 -1.369", "H -0.276 0.726 -1.984", "H -1.388 2.748 -1.472", "H 3.581 -0.957 2.047", "H 2.937 -0.427 0.742"], "intermediate 1": ["N -0.324 -1.381 -0.832", "Si -0.102 0.324 -0.533", "N 1.337 1.094 0.074", "N -0.568 -0.061 1.402", "N -1.540 1.347 -0.695", "Si -1.366 3.045 -0.414", "Si -3.021 0.608 -1.197", "F 0.452 0.531 -2.145", "O 2.090 -2.868 -0.848", "O 1.539 -1.649 2.808", "O 3.238 -0.931 0.763", "H -0.894 -1.948 -0.208", "H -0.511 -1.643 -1.798", "H 1.857 1.677 -0.579", "H 2.630 -0.198 0.485", "H -0.633 0.801 1.951", "H -1.482 -0.513 1.491", "H -0.938 3.326 0.984", "H -2.668 3.718 -0.646", "H -0.353 3.662 -1.310", "H -4.088 1.635 -1.266", "H -3.451 -0.451 -0.243", "H -2.905 -0.036 -2.533", "H 0.116 -0.668 1.887", "H 1.410 -2.607 2.749", "H 1.247 -2.337 -0.842", "H 2.367 -2.882 -1.777", "H 2.218 -1.442 2.118", "H 1.352 1.513 1.001", "H 2.991 -1.666 0.154"], "saddle 2": ["N 0.088 -2.832 0.521", "Si -0.193 -1.159 0.665", "N 0.654 -0.912 -1.109", "N -1.696 -0.363 -0.080", "N 0.831 0.030 1.439", "Si 0.207 0.816 2.874", "Si 2.476 0.411 1.022", "F -1.112 -1.386 2.098", "O -0.055 1.583 -2.242", "O -1.921 -0.167 -3.074", "O -1.380 2.307 -0.348", "H -0.195 -3.480 1.250", "H 0.634 -3.279 -0.209", "H 1.637 -1.197 -1.130", "H 0.189 -1.505 -1.805", "H -2.543 -0.594 0.446", "H -1.598 0.711 -0.072", "H 0.321 -0.005 4.105", "H 1.039 2.033 3.080", "H -1.194 1.261 2.703", "H 3.111 -0.748 0.345", "H 3.243 0.709 2.255", "H 2.580 1.582 0.113", "H -1.877 -0.588 -1.073", "H 0.331 2.309 -2.750", "H -1.487 -0.842 -3.617", "H -0.658 2.017 -1.332", "H -1.217 0.518 -2.903", "H 0.594 0.056 -1.494", "H -0.810 2.712 0.321"], "intermediate 2": ["N -0.416 -0.250 1.506", "Si 0.167 0.269 -0.004", "N -1.531 1.143 -0.355", "N 1.697 -0.914 0.187", "N 1.120 1.734 -0.108", "Si 1.425 2.579 1.381", "Si 1.718 2.277 -1.647", "F -0.009 -0.402 -1.503", "O 0.584 -3.545 0.117", "O -3.398 -1.014 -0.463", "O -1.892 -3.081 -0.322", "H 0.086 -0.880 2.124", "H -1.314 0.022 1.894", "H -2.295 0.433 -0.425", "H -1.521 1.660 -1.239", "H 2.229 -0.746 1.047", "H 2.360 -0.811 -0.586", "H 0.160 3.011 2.029", "H 2.158 1.723 2.349", "H 2.245 3.778 1.088", "H 0.601 2.532 -2.594", "H 2.601 1.254 -2.267", "H 2.487 3.528 -1.460", "H 1.387 -1.911 0.195", "H -2.811 -1.867 -0.429", "H 0.637 -3.991 0.975", "H -0.427 -3.385 -0.046", "H -3.874 -1.064 -1.305", "H -1.798 1.816 0.370", "H -2.378 -3.896 -0.511"], "saddle 3": ["N -0.011 -0.458 1.446", "Si 0.067 0.147 -0.168", "N -1.601 1.090 0.097", "N 1.460 -1.131 -0.588", "N 1.108 1.573 -0.151", "Si 1.429 2.429 -1.624", "Si 1.768 2.046 1.383", "F -0.332 0.094 -1.786", "O 0.224 -3.759 -0.296", "O -3.608 -0.978 0.544", "O -1.612 -2.036 -0.605", "H 0.477 -1.308 1.716", "H -0.851 -0.353 2.009", "H -2.403 0.447 0.250", "H -1.835 1.685 -0.703", "H 2.248 -1.054 0.063", "H 1.842 -0.985 -1.526", "H 2.083 1.562 -2.639", "H 0.189 2.974 -2.236", "H 2.338 3.567 -1.343", "H 2.652 1.008 1.974", "H 0.720 2.386 2.378", "H 2.593 3.264 1.172", "H 1.128 -2.114 -0.538", "H -2.814 -1.478 0.095", "H 0.235 -4.014 0.638", "H -0.576 -3.102 -0.395", "H -3.587 -1.240 1.476", "H -1.558 1.706 0.915", "H -1.773 -1.970 -1.557"], "intermediate 3": ["N 1.078 -1.427 -1.027", "Si 0.321 -0.311 0.211", "N 2.098 0.000 1.081", "N -1.488 -0.604 -0.512", "N -0.436 0.746 1.529", "Si -0.981 0.018 2.989", "Si -0.565 2.438 1.229", "F 0.089 -1.689 1.232", "O -0.500 -2.025 -3.114", "O -0.535 0.788 -3.415", "O 0.497 1.078 -0.845", "H 1.450 -2.285 -0.617", "H 1.851 -0.991 -1.534", "H 2.167 -0.562 1.935", "H 2.901 -0.254 0.500", "H -1.522 -1.223 -1.328", "H -1.924 0.278 -0.794", "H -2.066 -0.985 2.793", "H 0.096 -0.644 3.777", "H -1.552 1.066 3.881", "H -1.466 2.806 0.103", "H -1.161 3.081 2.437", "H 0.738 3.128 1.021", "H -2.098 -1.015 0.198", "H -0.560 -0.192 -3.470", "H 0.145 -1.871 -2.330", "H -0.033 -2.606 -3.731", "H -0.177 0.949 -2.511", "H 2.227 0.975 1.367", "H 1.404 1.333 -1.058"], "saddle 4": ["N 0.949 0.099 1.411", "Si 0.511 0.445 -0.304", "N -1.081 1.243 0.295", "N 1.398 2.203 -0.323", "N -0.555 -1.313 -0.556", "Si -1.592 -1.319 -2.021", "Si 0.467 -2.771 -0.388", "F 0.044 0.804 -1.935", "O -2.430 -0.568 1.391", "O 1.741 2.358 2.717", "O 1.945 -0.351 -0.868", "H 1.717 -0.561 1.519", "H 0.182 -0.245 1.989", "H -0.902 1.957 1.006", "H -1.604 1.707 -0.449", "H 1.570 2.569 0.623", "H 0.856 2.908 -0.830", "H -2.424 -2.548 -1.946", "H -2.490 -0.151 -2.011", "H -0.760 -1.404 -3.236", "H 1.160 -3.026 -1.667", "H 1.399 -2.667 0.747", "H -0.457 -3.906 -0.129", "H 2.309 2.145 -0.787", "H -1.242 -1.290 0.242", "H -3.324 -0.600 1.022", "H 1.430 1.490 2.297", "H 0.961 2.708 3.174", "H -1.828 0.397 0.847", "H 2.051 -0.315 -1.828"], "intermediate 4": ["N 0.944 0.248 1.480", "Si 0.653 0.810 -0.228", "N -0.893 1.610 0.242", "N 1.771 2.437 0.012", "N -0.317 -1.004 -0.665", "Si -1.408 -0.828 -2.081", "Si 0.804 -2.401 -0.738", "F 2.109 -0.022 -0.717", "O -2.826 -0.112 1.248", "O -0.747 -1.616 2.491", "O 0.383 1.235 -1.904", "H 0.755 0.976 2.171", "H 1.902 -0.060 1.644", "H -0.829 2.155 1.103", "H -1.275 2.230 -0.471", "H 1.637 2.882 0.924", "H 1.562 3.142 -0.700", "H -2.315 -2.007 -2.031", "H -2.242 0.380 -2.006", "H -0.623 -0.931 -3.326", "H 1.546 -2.357 -2.012", "H 1.685 -2.441 0.440", "H -0.038 -3.626 -0.736", "H 2.770 2.223 -0.067", "H -0.930 -1.166 0.143", "H -2.258 -0.672 1.818", "H -0.070 -0.934 2.148", "H -0.661 -1.602 3.455", "H -2.173 0.538 0.848", "H 1.086 0.918 -2.486"], "saddle 5": ["N 0.844 -0.245 1.430", "Si 0.565 0.564 -0.157", "N -0.997 1.250 0.443", "N 1.601 2.169 0.249", "N -0.572 -1.257 -0.910", "Si -1.580 -0.877 -2.319", "Si 0.527 -2.647 -1.064", "F 0.226 1.240 -1.719", "O -0.544 3.400 2.055", "O -1.054 -2.138 1.963", "O 1.954 -0.231 -0.831", "H 0.672 0.369 2.227", "H 1.778 -0.637 1.549", "H -1.630 1.572 -0.288", "H -1.528 0.613 1.036", "H 1.145 2.762 0.955", "H 1.741 2.750 -0.583", "H -2.483 -2.027 -2.588", "H -2.418 0.309 -2.057", "H -0.708 -0.695 -3.497", "H 1.291 -2.529 -2.323", "H 1.392 -2.808 0.117", "H -0.315 -3.871 -1.172", "H 2.531 1.931 0.602", "H -1.180 -1.451 -0.100", "H -0.498 3.064 2.962", "H -0.329 -1.446 1.814", "H -1.726 -1.685 2.491", "H -0.775 2.591 1.487", "H 2.069 -0.041 -1.771"], "the products' complex": ["N -0.014 -1.759 1.450", "Si -1.097 -0.483 1.946", "N 0.342 0.824 1.530", "N -2.124 0.323 0.778", "N 1.427 0.502 -1.405", "Si 0.634 1.792 -2.247", "Si 3.112 0.311 -1.052", "F -2.337 -1.609 2.316", "O -2.366 -0.775 -1.787", "O 0.011 -2.155 -1.359", "O -1.024 0.115 3.518", "H 0.921 -0.400 -1.437", "H -0.249 -2.691 1.788", "H 0.665 0.770 0.550", "H 1.167 0.676 2.120", "H -3.122 0.234 0.967", "H -1.926 1.296 0.547", "H -0.615 2.187 -1.547", "H 1.559 2.951 -2.281", "H 0.268 1.421 -3.640", "H 3.707 1.657 -0.874", "H 3.264 -0.472 0.201", "H 3.864 -0.401 -2.121", "H -2.252 -0.365 -0.882", "H -0.022 -2.048 -0.372", "H 0.991 -1.618 1.540", "H -2.352 -0.030 -2.406", "H -0.826 -1.734 -1.656", "H 0.045 1.790 1.696", "H -1.651 -0.309 4.121"], "saddle 6": ["N 1.456 -1.739 -1.290", "Si 0.720 -0.673 -0.152", "N 1.923 -0.038 1.163", "N -1.141 -0.597 -0.501", "N -0.615 1.069 1.783", "Si -1.191 0.207 3.110", "Si -0.780 2.701 1.436", "F 0.308 -1.845 0.990", "O -0.355 -2.188 -3.433", "O -0.125 0.639 -3.661", "O 0.944 0.761 -1.049", "H 1.754 -2.653 -0.954", "H 2.170 -1.345 -1.901", "H 2.311 -0.766 1.772", "H 2.693 0.523 0.788", "H -1.375 -0.212 -1.421", "H -1.479 0.060 0.230", "H -2.217 -0.826 2.751", "H -0.116 -0.558 3.821", "H -1.841 1.044 4.173", "H -2.153 3.154 1.032", "H -0.375 3.651 2.524", "H 0.088 3.068 0.264", "H -1.631 -1.489 -0.384", "H -0.280 -0.330 -3.692", "H 0.243 -2.119 -2.643", "H -1.215 -2.453 -3.072", "H 0.284 0.771 -2.779", "H 1.305 0.577 1.736", "H 0.690 1.606 -0.643"], "intermediate 5": ["N -0.473 -2.012 0.984", "Si -0.329 -0.735 -0.146", "N 0.232 0.454 1.317", "N -1.017 -1.978 -1.553", "N 1.211 -0.560 -0.993", "Si 2.498 -1.628 -0.539", "Si 1.345 0.617 -2.259", "F -2.132 2.472 0.548", "O 0.264 3.455 0.695", "O -2.222 1.298 2.863", "O -1.487 0.317 -0.665", "H -0.261 -1.920 1.973", "H -0.790 -2.948 0.754", "H -0.689 3.164 0.648", "H 1.053 0.094 1.811", "H -0.448 -2.823 -1.665", "H -1.042 -1.520 -2.468", "H 3.717 -1.276 -1.308", "H 2.806 -1.517 0.911", "H 2.165 -3.051 -0.815", "H 2.716 0.571 -2.822", "H 0.379 0.343 -3.357", "H 1.079 1.993 -1.770", "H -1.976 -2.288 -1.363", "H 0.351 3.893 1.554", "H 0.479 1.401 0.996", "H -2.937 0.646 2.835", "H -2.279 1.784 1.993", "H -0.511 0.586 2.022", "H -1.704 1.168 -0.180"]}, "run_times": ["search by a learned potential (OrbMol-v2) plus a model of solvation (30 atoms): 1,121 s on 32 vCPUs (AMD EPYC).", "convergence of saddles, with the descents to their ends, by B3LYP-D4 in C-PCM water, in PySCF, 10 runs (30 atoms): 452 to 1,697 s each on 8 vCPUs (AMD EPYC, Intel Xeon).", "relaxation of the lowest candidates by B3LYP-D4 in C-PCM water, in PySCF, 10 runs (19 to 30 atoms): 53 to 636 s each on 8 vCPUs (AMD EPYC, Intel Xeon).", "vibrations by B3LYP-D4 in C-PCM water, in PySCF, 13 runs (30 atoms): 494 to 723 s each on 32 vCPUs (AMD EPYC, Intel Xeon).", "search by a learned potential (OrbMol-v2) plus a model of solvation, 3 runs (11 to 19 atoms): 122 to 350 s each on 16 vCPUs (AMD EPYC).", "vibrations by B3LYP-D4 in C-PCM water, in PySCF (19 atoms): 234 s on 16 vCPUs (AMD EPYC).", "relaxation of the lowest candidates by B3LYP-D4 in C-PCM water, in PySCF, 4 runs (2 to 11 atoms): 12 to 117 s each on 4 vCPUs (AMD EPYC).", "vibrations by B3LYP-D4 in C-PCM water, in PySCF, 4 runs (2 to 11 atoms): 7 to 154 s each on 4 vCPUs (AMD EPYC).", "search by a learned potential (OrbMol-v2) plus a model of solvation, 2 runs (2 to 10 atoms): 11 to 133 s each on 4 vCPUs (AMD EPYC).", "def2-TZVPD single points in PySCF, in four functionals in SMD water, and in ωB97M-V also in C-PCM and a vacuum, 18 runs (2 to 30 atoms): 11 to 1,508 s each on 4 vCPUs (AMD EPYC)."]}